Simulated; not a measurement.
{"molecule": "TaH", "what": "How tantalum monohydride ionises, takes up an electron and breaks into ions, in the gas", "formula": "HTa", "about": "Each species is calculated as one molecule in vacuum, in its lowest form found. Molecules are chosen to fill series, and some have never been made.", "series": ["The ions of MH, in the gas", "The ions of TaX, in the gas", "The ions of TaOₙH, in the gas", "The ions of TaHₙ, in the gas", "The ions of TaHFₙ, in the gas", "The ions of TaHClₙ, in the gas", "Ions by the loss of H from MH, in the gas", "Ions by the loss of X from TaX, in the gas", "Ions by the loss of H from TaOₙH, in the gas", "Ions by the loss of H from TaHₙ, in the gas", "Ions by the loss of H from TaHFₙ, in the gas", "Ions by the loss of H from TaHClₙ, in the gas"], "method": {"program": "PySCF 2.15.1, with density fitting. Our own code converges most of its orbitals, by direct minimisation, moves the atoms, and does some of its sums in a faster order.", "structures": "Relaxed in ωB97X-D3(BJ) and def2-TZVP (def2-SVP on C and H past 12 atoms), with core potentials beyond Kr, and with diffuse s and p functions for an anion. Differences of its forces gave the harmonic vibrations. Hirshfeld's charges and spins rest on spherical, spin-restricted Hartree–Fock atoms in their ground configurations, with fractional fillings.", "search": "A neutral's shapes, conformers and spins were searched with the learned potential OrbMol-v2, and then with DFT. Each ion was relaxed in its likely spins, first in def2-SVP, from the neutral's structure, from forms that the potential proposed and, with up to 8 atoms, from stretched and bent ones. It's the lowest form that any start reached, even if its bonds changed. Other isomers weren't searched for, and may lie lower.", "energies": "Differences of single points on those structures, with all electrons and scalar relativity (X2C), in x2c-TZVPPall with diffuse s, p and d functions (on H, x2c-TZVPall with a diffuse s). Each electronic state is the lowest found in ωB97X-D3(BJ), and the other methods start from it. Open shells are unrestricted, and so is a singlet where that was found to lower it. The main method is ωB97M-V, whose VV10 term is added after convergence, and B2GP-PLYP is a double hybrid. Each species has the spin that is lowest in ωB97M-V, unless all three other functionals put another lower. PBE0, and r²SCAN more so, tend to spread a hole or an extra electron too widely, which makes such ions too stable. An anion counts only if it holds its electron, in ωB97M-V and at its own structure, since the energy of one that doesn't depends on the basis.", "CCSD(T)": "On BHandHLYP's determinant of the same state, in x2c-QZVPPall with diffuse s to f functions (on H, x2c-TZVPPall with diffuse s and p). The empty orbitals are cut to the natural ones with fillings over about 10⁻⁴, and MP2 adds the rest. The valence is correlated, with the outer core of groups 1 to 12 and the filled d shell of groups 13 and 14. It isn't extrapolated to a complete basis.", "shared_terms": "Every method's value includes the same spin–orbit shift, from two-component X2C with Boettger's screening, in a split-valence basis, with 30% exact and 70% non-collinear Slater exchange, whose spin part is scaled where a transition metal's spin would otherwise change. In tests that scaling itself lowered a state by up to 0.14 eV (2% of an ionisation energy), and which states had it isn't recorded. The shift can also miss much of a degenerate level's lowering, which matters most in small radicals of heavy metals. Adiabatic values and thresholds are for 0 K, with the same unscaled zero-point energies. Vertical ones have none. An affinity is positive where the anion lies below the neutral.", "neutrals_whose_search_was_refined_in_PBE0-D3(BJ)_in_dft": ["TaH"]}, "checks_against_measurements": ["On 24 measured vertical ionisation energies of transition metals' compounds (d⁰ and d¹⁰ halides and oxides, metallocenes and two carbonyls), ωB97M-V is off by a mean of 0.22 eV (2.3%), which passes the limit of 5% that was set beforehand, as do its trends. It had no case like this one, so this counts as unchecked.", "On 23 measured adiabatic ionisation energies of transition metals' compounds (small oxides, carbonyls, Cp compounds and three monofluorides), ωB97M-V is off by a mean of 0.22 eV (2.9%), which passes the limit of 5% that was set beforehand, as do its trends. It had no case like this one, so this counts as unchecked.", "On 36 measured adiabatic electron affinities of transition metals' compounds (mostly oxides and carbonyls, with only two halides), ωB97M-V is off by a mean of 0.20 eV (9.8%), which passes the limit of 12% that was set beforehand, as do its trends. It had no case like this one, so this counts as unchecked.", "On 14 measured vertical detachment energies (two thirds of them of metal halides' closed-shell anions), ωB97M-V is off by a mean of 0.13 eV (2.7%), but that is too few to judge. It gave no value for 1 more. Its mean signed error is -2.0%, and its largest is 0.22 eV. Its differences between related molecules are 17% off, and 5 of the 5 that are clearly not zero have the right sign. The other methods' mean errors are PBE0-D3(BJ) 11.1% on 14, r²SCAN-D4 15.0% on 14, B2GP-PLYP-D3(BJ) 5.4% on 14, CCSD(T) 1.2% on 14.", "On 16 measured thresholds of dissociative ionisation (of halomethanes, three hydrides and three carbonyls), ωB97M-V is off by a mean of 0.25 eV (2.1%), which passes the limit of 3% that was set beforehand, as do its trends. It had no case like this one, so this counts as unchecked.", "Vertical affinities and the other thresholds have no check of their own."], "check_of_the_search": "120 of these molecules, of up to 25 atoms, were drawn at random and calculated again from other starts, with twice the search. Of 63 main-group ones, 59 kept their ionisation energies and adiabatic affinity within 0.05 eV (about 0.5% of an ionisation energy), and in 1 a value changed by over 0.2 eV or only one search found the ion. Of 57 with a transition metal, 54 kept their ionisation energies and adiabatic affinity within 0.05 eV (about 0.5% of an ionisation energy), and in none a value changed by over 0.2 eV or only one search found the ion.", "check_in_a_second_code": "Psi4 1.11 repeated ωB97M-V's single points for 56 small molecules drawn at random, from its own first guess and with no search for the electronic state. Of 99 adiabatic ionisation energies and affinities, 88 agree within 0.02 eV (about 0.2% of an ionisation energy, or 1% of an affinity), and 9 differ by over 0.1 eV. In 8 of those Psi4's total energies are the higher, as they would be if it stopped in a higher state. The median difference is 0.3 meV. ", "doubts": ["One determinant may give only part of the spin–orbit lowering of the free Ta, so thresholds that produce it may be too high.", "One determinant may give only part of the spin–orbit lowering of the free Ta⁺, so thresholds that produce it may be too high.", "One determinant may give only part of the spin–orbit lowering of the free Ta⁻, so thresholds that produce it may be too high.", "Some of these results are doubtful; see the notes after them."], "ionisation": {"vertical_ionisation_energy": {"eV": {"ωB97M-V": 7.33, "PBE0-D3(BJ)": 7.09, "r²SCAN-D4": 7.21, "B2GP-PLYP-D3(BJ)": 7.22, "CCSD(T)": 7.32}, "agreement": "They agree on its sign, and span 0.24 eV (3% of ωB97M-V's).", "of_which_eV": {"spin–orbit": 0.16}}, "adiabatic_ionisation_energy": {"eV": {"ωB97M-V": 7.33, "PBE0-D3(BJ)": 7.09, "r²SCAN-D4": 7.21, "B2GP-PLYP-D3(BJ)": 7.22, "CCSD(T)": 7.32}, "agreement": "They agree on its sign, and span 0.24 eV (3% of ωB97M-V's).", "of_which_eV": {"zero-point": 0.01, "spin–orbit": 0.16}}, "the_ion's_relaxation_from_the_neutral's_structure_in_ωB97M-V_eV": 0.0, "the_orbital_that_is_emptied_in_ωB97M-V": {"percent_on": {"Ta 6s": 72, "Ta 5d": 22}, "rms_radius_Å": 1.8, "without_that_electron_it_is_a": "quartet"}}, "attachment": {"vertical_electron_affinity": {"eV": {"ωB97M-V": 0.63, "PBE0-D3(BJ)": 0.85, "r²SCAN-D4": 0.74, "B2GP-PLYP-D3(BJ)": 0.6, "CCSD(T)": 0.74}, "agreement": "They agree on its sign, and span 0.25 eV (40% of ωB97M-V's).", "of_which_eV": {"spin–orbit": -0.1}}, "adiabatic_electron_affinity": {"eV": {"ωB97M-V": 0.7, "PBE0-D3(BJ)": 0.89, "r²SCAN-D4": 0.77, "B2GP-PLYP-D3(BJ)": 0.65, "CCSD(T)": 0.79}, "agreement": "They agree on its sign, and span 0.24 eV (34% of ωB97M-V's).", "of_which_eV": {"zero-point": 0.03, "spin–orbit": -0.09}}, "anion's_vertical_detachment_energy": {"eV": {"ωB97M-V": 0.77, "PBE0-D3(BJ)": 0.96, "r²SCAN-D4": 0.82, "B2GP-PLYP-D3(BJ)": 0.74, "CCSD(T)": 0.85}, "agreement": "They agree on its sign, and span 0.22 eV (29% of ωB97M-V's).", "of_which_eV": {"spin–orbit": -0.09}}, "the_ion's_relaxation_from_the_neutral's_structure_in_ωB97M-V_eV": -0.03, "the_extra_electron's_orbital_in_the_relaxed_anion_in_ωB97M-V": {"percent_on": {"Ta 5d": 99}, "rms_radius_Å": 1.4, "without_that_electron_it_is_a": "triplet"}}, "breaking": {"a_threshold_is": "The least energy that an electron has to bring, for two parts at rest in their lowest forms. An ion can appear later than that, since no barrier or rate of breaking is calculated, and attachment happens only at the molecule's resonances, which aren't calculated either. A negative threshold means that the step gives out energy. To break a bond into neutrals or an ion pair, an electron usually has to excite the molecule first, which can take several eV more than the energy given. Only the breaks that are listed were calculated, and another, such as one within a ligand or the loss of H2 or HX, may need less.", "breaks": [{"parts": [{"species": "Ta", "name": "tantalum atom", "spins": {"Ta": "quartet", "Ta⁺": "quintet", "Ta⁻": "quintet"}, "in_ωB97M-V_eV": {"adiabatic ionisation energy": 7.71, "adiabatic electron affinity": -0.22}}, {"species": "H", "name": "hydrogen atom", "spins": {"H": "doublet", "H⁺": "singlet", "H⁻": "singlet"}, "in_ωB97M-V_eV": {"adiabatic ionisation energy": 13.45, "adiabatic electron affinity": 0.76}}], "thresholds": [{"bond dissociation energy at 0 K": "TaH → Ta + H", "eV": {"ωB97M-V": 2.33, "PBE0-D3(BJ)": 2.32, "r²SCAN-D4": 2.62, "B2GP-PLYP-D3(BJ)": 2.27, "CCSD(T)": 2.35}, "agreement": "They agree on its sign, and span 0.35 eV (15% of ωB97M-V's).", "of_which_eV": {"zero-point": -0.12, "spin–orbit": -0.05}}, {"dissociative ionisation": "e⁻ + TaH → Ta⁺ + H + 2 e⁻", "eV": {"ωB97M-V": 10.05, "PBE0-D3(BJ)": 9.71, "r²SCAN-D4": 9.87, "B2GP-PLYP-D3(BJ)": 9.89, "CCSD(T)": 9.99}, "agreement": "They agree on its sign, and span 0.34 eV (3% of ωB97M-V's).", "of_which_eV": {"zero-point": -0.12, "spin–orbit": 0.16}, "dissociation_energy_of_TaH⁺_into_these_in_ωB97M-V_eV": 2.71}, {"dissociative ionisation": "e⁻ + TaH → Ta + H⁺ + 2 e⁻", "eV": {"ωB97M-V": 15.78, "PBE0-D3(BJ)": 15.96, "r²SCAN-D4": 16.22, "B2GP-PLYP-D3(BJ)": 15.85, "CCSD(T)": 15.96}, "agreement": "They agree on its sign, and span 0.44 eV (3% of ωB97M-V's).", "of_which_eV": {"zero-point": -0.12, "spin–orbit": -0.05}, "dissociation_energy_of_TaH⁺_into_these_in_ωB97M-V_eV": 8.45}, {"dissociative attachment": "e⁻ + TaH → Ta⁻ + H", "eV": {"ωB97M-V": 2.55, "PBE0-D3(BJ)": 2.18, "r²SCAN-D4": 2.39, "B2GP-PLYP-D3(BJ)": 2.48, "CCSD(T)": 2.38}, "agreement": "They agree on its sign, and span 0.37 eV (15% of ωB97M-V's).", "of_which_eV": {"zero-point": -0.12, "spin–orbit": 0.26}, "dissociation_energy_of_TaH⁻_into_these_in_ωB97M-V_eV": 3.25}, {"dissociative attachment": "e⁻ + TaH → Ta + H⁻", "eV": {"ωB97M-V": 1.57, "PBE0-D3(BJ)": 1.73, "r²SCAN-D4": 1.94, "B2GP-PLYP-D3(BJ)": 1.77, "CCSD(T)": 1.63}, "agreement": "They agree on its sign, and span 0.37 eV (24% of ωB97M-V's).", "of_which_eV": {"zero-point": -0.12, "spin–orbit": -0.05}, "dissociation_energy_of_TaH⁻_into_these_in_ωB97M-V_eV": 2.27}, {"ion pair": "e⁻ + TaH → Ta⁺ + H⁻ + e⁻", "eV": {"ωB97M-V": 9.28, "PBE0-D3(BJ)": 9.13, "r²SCAN-D4": 9.19, "B2GP-PLYP-D3(BJ)": 9.38, "CCSD(T)": 9.27}, "agreement": "They agree on its sign, and span 0.25 eV (3% of ωB97M-V's).", "of_which_eV": {"zero-point": -0.12, "spin–orbit": 0.16}}]}], "notes": ["In ωB97M-V the lowest dissociative ionisation here is e⁻ + TaH → Ta⁺ + H + 2 e⁻, at 10.05 eV. It's the lowest in the other methods too.", "In ωB97M-V the lowest dissociative attachment here is e⁻ + TaH → Ta + H⁻, at 1.57 eV. It's the lowest in the other methods too."]}, "structures": [{"species": "TaH", "spin": "triplet", "⟨S²⟩_in_ωB97M-V": 2.02, "spins_relaxed": ["singlet", "triplet", "quintet"], "electronic_energies_of_other_low_spins_over_this_one_eV": {"quintet": {"ωB97M-V": 0.19, "PBE0-D3(BJ)": -0.21, "r²SCAN-D4": -0.11, "B2GP-PLYP-D3(BJ)": 0.15}, "singlet": {"ωB97M-V": 0.34, "PBE0-D3(BJ)": 0.19, "r²SCAN-D4": 0.17, "B2GP-PLYP-D3(BJ)": 0.34, "note": "This is a mixture of spins (⟨S²⟩ is 1.11 in ωB97M-V), so the pure singlet's gap may differ much. It's probably about twice as large."}}, "in_ωB97X-D3(BJ)": {"parts": [{"part": "Ta", "count": 1, "Hirshfeld_charge_e": 0.15, "Hirshfeld_spin": 1.99}, {"part": "H", "count": 1, "distances_Å": {"Ta–H": 1.749}, "Hirshfeld_charge_e": -0.15, "Hirshfeld_spin": 0.01}], "zero_point_energy_eV": 0.115, "harmonic_wavenumbers_cm⁻¹": "1861", "atoms_Å": "Ta 0.000 0.000 0.000; H -0.977 -1.429 -0.246"}}, {"species": "TaH⁺", "spin": "quartet", "⟨S²⟩_in_ωB97M-V": 3.76, "spins_relaxed": ["doublet", "quartet"], "electronic_energies_of_other_low_spins_over_this_one_eV": {"doublet": {"ωB97M-V": 0.32, "PBE0-D3(BJ)": 0.42, "r²SCAN-D4": 0.37, "B2GP-PLYP-D3(BJ)": 0.37, "note": "This is a mixture of spins (⟨S²⟩ is 1.62 in ωB97M-V), so the pure doublet's gap may differ much."}}, "starts_relaxed": {"by DFT": 8}, "in_ωB97X-D3(BJ)": {"parts": [{"part": "Ta", "count": 1, "Hirshfeld_charge_e": 1.05, "Hirshfeld_spin": 2.99}, {"part": "H", "count": 1, "distances_Å": {"Ta–H": 1.733}, "Hirshfeld_charge_e": -0.05, "Hirshfeld_spin": 0.01}], "zero_point_energy_eV": 0.123, "harmonic_wavenumbers_cm⁻¹": "1977", "atoms_Å": "Ta 0.000 0.000 0.000; H -0.957 -1.424 -0.239"}}, {"species": "TaH⁻", "spin": "quartet", "⟨S²⟩_in_ωB97M-V": 3.78, "spins_relaxed": ["doublet", "quartet", "sextet"], "starts_relaxed": {"by DFT": 9}, "in_ωB97X-D3(BJ)": {"parts": [{"part": "Ta", "count": 1, "Hirshfeld_charge_e": -0.72, "Hirshfeld_spin": 2.96}, {"part": "H", "count": 1, "distances_Å": {"Ta–H": 1.869}, "Hirshfeld_charge_e": -0.28, "Hirshfeld_spin": 0.04}], "zero_point_energy_eV": 0.089, "harmonic_wavenumbers_cm⁻¹": "1430", "atoms_Å": "Ta 0.000 0.000 0.000; H -1.071 -1.511 -0.252"}}], "notes_on_the_results": {"doubts": ["The spin–orbit shift, which is only rough for a transition metal's ions, is 0.26 eV for e⁻ + TaH → Ta⁻ + H (and over 0.1 eV for the adiabatic ionisation energy, the vertical ionisation energy and 2 more thresholds).", "The methods disagree on the spin of TaH: the quintet is lower in PBE0-D3(BJ) and r²SCAN-D4, by up to 0.21 eV. The relaxed TaH is taken as the triplet in every method."]}, "run_times": ["ωB97X-D3(BJ) relaxations of a neutral species, with its vibrations, and its single points in four functionals and with spin–orbit coupling, and its ions at that structure, its Hartree–Fock orbitals and its dipole in small fields, in PySCF, 3 runs (1 to 2 atoms): 6 to 459 s each on 4 vCPUs (AMD EPYC).", "CCSD(T) in a quadruple-zeta basis, in PySCF, 9 runs (1 to 2 atoms): 4 to 78 s each on 4 vCPUs (AMD EPYC).", "ωB97X-D3(BJ) relaxations of a cation, with its vibrations, and its single points in four functionals and with spin–orbit coupling, in PySCF, 3 runs (1 to 2 atoms): 4 to 163 s each on 4 vCPUs (AMD EPYC).", "ωB97X-D3(BJ) relaxations of an anion, with its vibrations, and its single points in four functionals and with spin–orbit coupling, in PySCF, 3 runs (1 to 2 atoms): 4 to 290 s each on 4 vCPUs (AMD EPYC)."]}